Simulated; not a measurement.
{"formula": "CrTeSe", "space_group": "C2/m", "property": "plasma frequency and Fermi velocity", "method": {"name": "r²SCAN+rVV10", "program": "The DFT code and BoltzTraP2 26.3.1", "known_error": "In our tests on 28 metals, its plasma frequencies missed the measured ones by 13% in the median and were mostly too high, most of all in the magnets Fe and FeSn, at 1.7 and 2.6 times the measured."}, "notes": ["BoltzTraP2 interpolated the bands from 1130 irreducible k-points. The sums over the Fermi surface are at 300 K, without spin–orbit coupling. The plasma frequency is Drude's, unscreened. All electrons are taken to have one mean free path λ, which isn't calculated. Correlations that make electrons heavier are left out.", "These are the figures of the magnetic order that is given, and can change much with that order.", "The remaining notes are on the crystal's structure and ground state.", "Without a U, r²SCAN+rVV10 can turn an insulating sulfide or selenide with moments into a metal, as r²SCAN did GaV₄S₈ in our tests, though most such metals had no gap in HSE06 either.", "r²SCAN+rVV10 can give a metal moments that are too large, or that the real one lacks, and can choose the wrong order.", "r²SCAN's large moments on Cr made several metals' volumes over 5% too large in our tests."], "structure": {"cell": {"a": 12.725, "b": 3.6, "c": 6.306, "beta": 95.46}, "sites": [["Cr", "2a", 0, 0, 0], ["Cr", "2d", 0, 0.5, 0.5], ["Te", "4i", 0.1334, 0, 0.3583], ["Se", "4i", 0.3914, 0, 0.1483]], "relaxed_in": "r²SCAN+rVV10", "starting_structure": "a calculated one from the Alexandria database"}, "values": {"plasma_frequency_eV": 3.34, "rms_fermi_velocity_1e5_m_per_s": 4.57, "resistivity_times_mean_free_path_1e-16_ohm_m2": 21.8, "lowest_plasma_frequency_eV": 2.65, "highest_plasma_frequency_eV": 4.09, "resistivity_times_mean_free_path_along_best_axis_1e-16_ohm_m2": 14.5, "resistivity_times_mean_free_path_along_worst_axis_1e-16_ohm_m2": 36.1, "spin_polarisation_of_current_percent": -1}, "ground_state": {"method": "r²SCAN+rVV10", "program": "dft", "energy_above_hull_meV_per_atom": 107, "magnetic_order": "ferromagnetic"}, "notes_on_the_results": {"notes": ["The plasma frequency is 4.09 eV along b, 3.13 normal to the ab plane and 2.65 along a, with a root mean square of 3.34.", "The resistivity times λ is 14.5 × 10⁻¹⁶ Ω m² along b, 24.6 at 2° from the normal to the ab plane and 36.1 at 2° from a, with a harmonic mean of 21.8.", "The mean plasma frequency is 2.35 eV for the majority spin and 2.38 eV for the minority spin, which add in squares. In these sums the two spins have 0.36 and 0.14 states per eV and atom, with root-mean-square velocities of 3.77 and 6.19 × 10⁵ m/s. With one relaxation time, the current's spin polarisation is 1%, in favour of the minority spin.", "The remaining notes are on the crystal's structure and ground state.", "Another structure of this formula, one from Alexandria in space group P3m1, lies 32 meV per atom below the crystal."]}, "run_times": {"this_property": ["r²SCAN+rVV10 single point with band energies, 6 runs (6 atoms, 640 k-points, spin-polarised): from 10 s (bands at 148 k-points) to 36 s (bands at 320 k-points) on 16 vCPUs, summing to 1.7 min.", "BoltzTraP2, band interpolation and Boltzmann transport, 3 runs (6 atoms, 8 bands): from 6 s (409 irreducible k-points) to 9 s (1,130 irreducible k-points) on 4 vCPUs (Intel Xeon), summing to 22 s.", "Together these used 28 vCPU-minutes."]}}